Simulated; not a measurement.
{"material": "amorphous SiO₂/largely crystalline HfO₂ with an oxide layer of 75% Ce and 25% Al", "family": "dipole layers between amorphous silica and largely crystalline hafnia", "design": {"dopant": "Al", "codopant": "Ce", "share": 75}, "added_cations_1e14_per_cm2": {"Al": 1.81, "Ce": 5.44}, "method": "Learned potentials made this structure. NEP89 quenched the two films, and PET-MAD relaxed them, and then, with every mass set to 25 u, melted the middle of the stack at 5000 K, held it at 3200 K for 4.5 ps, cooled it to 1400 K in 9 ps and then to 100 K, and relaxed it. r²SCAN at 500 eV (PAW, Γ point, dipole correction) then relaxed it for up to 12 steps, towards 0.12 eV/Å. Atoms tagged 0 stayed where the potentials put them, and those tagged 2 moved as one body. The undoped stacks' and crystalline oxides' values were calculated beforehand in the DFT code, with the same PAW files. A threshold shift is the vacuum step of a blank, which is the same stack with a layer of HfO₂, less this stack's.", "check_against_measurements": "This method missed its check: for six elements, differences between mean shifts were 0.32 V off, where 0.25 was allowed and predicting no change gives 0.44. That supports a large change's direction, and not its size. The other quantities are unchecked. Measured with Al alone, in other stacks: +40 mV for each 10¹⁴/cm² (Suarez-Segovia et al., IEEE Electron Device Letters), and +0.12 V for 0.56 nm of its oxide (Zheng et al., IEEE Transactions on Electron Devices, 2022). No measured shift was compared for Ce.", "limits": "There is no silicon channel, gate metal or fixed charge, and the layer was put at the interface by hand. The potentials have no explicit long-range electrostatics. PET-MAD's energies favour large dipoles more than r²SCAN's do, so it probably exaggerates differences between layers. The slab's free faces can set its gap. The melt's height is fixed by an assumed volume for each oxide, which the added thickness mostly repeats.", "note": "This is one small glass. Its step scatters from glass to glass by 0.6 to 1.2 V, depending on the layer, so only the mean of many is a prediction. A state's shares are as the DFT code divides it among the atoms, and another division would give other shares.", "zero_of_the_shifts": "The blank only adds HfO₂ to HfO₂, which should shift nothing, yet its vacuum step lies 0.26 ± 0.05 V from that of the stack with no layer, for an unknown cause. So the zero of these shifts is unsure by about that much, and those from the blank were mostly more negative than the measured ones.", "threshold_shift_of_all_cells_V": {"mean": -0.369, "standard_error": 0.062, "cells": 121, "mean_from_the_stack_with_no_layer": -0.102}, "r2SCAN": {"vacuum_step_hafnia_less_silica_eV": -1.124, "slab_gap_eV": 1.039, "highest_filled_state_shares": {"O": 0.91, "Si": 0.01, "Hf": 0.01, "Ce": 0.07, "Al": 0.01}, "lowest_empty_state_shares": {"O": 0.03, "Si": 0.0, "Hf": 0.0, "Ce": 0.97, "Al": 0.0}, "threshold_shift_V": -0.468, "largest_force_left_eV_per_angstrom": 0.663, "dopants": {"Al": {"effective_coordination_number": 3.94, "oxygen_bond_angstrom": 1.765, "share_of_its_oxygens_on_Si": 0.75, "share_of_its_oxygens_on_Hf": 0.0}, "Ce": {"effective_coordination_number": 4.75, "oxygen_bond_angstrom": 2.21, "share_of_its_oxygens_on_Si": 0.4, "share_of_its_oxygens_on_Hf": 0.52}}, "Si_O_Si_bridges": 42, "oxygens_on_one_Si": 14, "O_O_bonds": 0}, "structure_from_the_learned_potentials": {"cell_angstrom": [10.5, 10.5, 29.0], "elements": "O O O Si O Si O Si O O O Si Si O Si O Si O O Si O O O Si Si O O O Si Si O Si O Si O Si O Si O Si O O Si O Si O O O O Si O O O O O O O O O O Si O Si O Si O O O O O Si O O O O O Hf O Hf Hf Hf Hf O O O O Hf O O Hf O O Hf O O Hf O O Hf O O O Hf O O O O Hf O Hf Hf O O O Hf O Hf O Hf O Hf O O Hf O O O O O O O O O O Hf Hf O Hf O Hf O O Hf O O O O O O Ce Al Ce O Al O O O O O O Ce Ce Ce O O O Ce", "tags": "00010110010111000001011011011100011010101001101101001010110000110101000111112111221121212222221222112111212122122211121211122221211211212212211211111111111111111111111", "positions_angstrom": [[5.747, 2.725, 7.56], [1.735, 3.892, 5.591], [0.318, 4.396, 7.737], [6.151, 3.183, 9.07], [6.294, 5.914, 7.42], [3.624, 4.452, 10.459], [0.394, 1.965, 12.216], [0.259, 4.372, 6.11], [9.318, 0.576, 5.329], [9.396, 7.326, 11.827], [5.131, 6.697, 5.324], [9.613, 8.761, 11.061], [0.928, 4.802, 9.171], [9.835, 1.296, 9.919], [8.843, 1.992, 5.989], [10.344, 5.91, 5.707], [7.461, 5.685, 8.522], [9.013, 8.357, 5.969], [1.593, 8.544, 7.693], [6.848, 8.074, 10.459], [6.5, 4.325, 5.369], [5.56, 8.814, 9.778], [1.882, 10.438, 13.179], [5.953, 2.95, 5.97], [1.404, 7.996, 9.232], [6.621, 7.732, 12.007], [3.918, 0.04, 8.556], [0.067, 3.904, 10.262], [3.081, 0.571, 14.14], [4.17, 8.922, 8.929], [9.634, 3.344, 5.5], [9.035, 6.769, 6.171], [1.346, 0.962, 8.362], [9.988, 2.541, 10.955], [6.15, 3.327, 12.454], [6.416, 5.857, 5.79], [0.224, 8.864, 9.888], [2.049, 9.017, 6.211], [6.492, 2.019, 10.157], [10.226, 0.905, 8.392], [7.169, 6.534, 9.872], [4.352, 7.884, 7.662], [3.193, 3.701, 6.319], [0.933, 6.431, 9.281], [0.28, 6.7, 12.934], [0.735, 9.336, 5.353], [2.906, 8.362, 9.809], [5.027, 4.182, 9.649], [9.304, 1.963, 7.558], [7.026, 2.132, 11.737], [8.743, 6.346, 7.744], [9.842, 10.011, 7.666], [1.276, 7.55, 11.923], [4.4, 3.028, 5.406], [8.173, 8.999, 10.285], [3.531, 5.275, 6.8], [3.364, 3.262, 11.501], [2.459, 4.38, 9.329], [7.236, 1.981, 5.654], [2.794, 10.474, 6.318], [9.833, 9.723, 6.066], [7.792, 6.409, 5.216], [0.363, 0.446, 12.975], [8.512, 2.9, 11.591], [3.943, 6.858, 6.426], [9.929, 9.942, 12.129], [7.516, 4.09, 8.839], [9.114, 1.835, 16.48], [2.828, 7.73, 5.613], [3.059, 2.506, 7.441], [2.815, 0.906, 7.671], [7.02, 9.136, 14.855], [5.711, 8.061, 20.119], [0.758, 5.279, 17.988], [5.683, 2.803, 20.142], [7.464, 7.993, 18.104], [0.488, 5.632, 23.354], [0.902, 2.598, 17.984], [7.509, 1.501, 19.581], [0.414, 1.439, 19.67], [2.239, 8.296, 22.249], [7.487, 5.633, 23.354], [2.29, 1.746, 14.953], [3.949, 5.243, 18.096], [7.488, 6.885, 21.77], [2.281, 8.0, 20.064], [9.237, 8.296, 22.252], [0.166, 0.238, 18.056], [7.485, 4.161, 21.966], [5.734, 3.045, 22.256], [0.486, 9.411, 21.966], [9.236, 4.485, 23.781], [7.488, 0.38, 23.36], [7.485, 1.634, 21.778], [9.238, 8.046, 20.125], [0.487, 0.379, 23.36], [5.742, 9.733, 23.782], [2.237, 4.483, 23.784], [0.698, 1.305, 16.233], [1.821, 6.031, 13.603], [7.49, 9.414, 21.963], [4.012, 8.062, 18.094], [7.6, 6.723, 19.683], [5.947, 5.556, 19.604], [5.732, 1.677, 23.732], [0.459, 3.487, 15.602], [2.235, 6.925, 23.722], [0.522, 6.657, 19.581], [5.737, 6.928, 23.724], [3.986, 5.632, 23.352], [5.55, 3.934, 18.516], [3.984, 4.159, 21.964], [9.235, 9.731, 23.784], [9.239, 1.675, 23.732], [2.308, 4.088, 18.565], [9.183, 5.56, 19.478], [5.725, 9.353, 18.528], [2.234, 1.673, 23.735], [9.222, 9.352, 18.44], [5.734, 4.487, 23.778], [2.294, 9.366, 18.138], [5.791, 0.291, 19.959], [0.472, 8.128, 18.194], [2.235, 3.042, 22.259], [0.487, 6.884, 21.769], [3.987, 6.885, 21.769], [2.24, 9.73, 23.779], [9.097, 0.246, 19.945], [9.239, 6.926, 23.726], [4.031, 8.089, 12.876], [2.176, 0.243, 19.69], [0.487, 1.632, 21.777], [2.216, 2.772, 20.161], [10.076, 5.172, 12.792], [9.235, 3.044, 22.258], [3.952, 6.726, 19.602], [3.984, 1.633, 21.777], [5.74, 8.296, 22.25], [9.272, 2.76, 19.964], [3.989, 0.38, 23.36], [3.992, 9.412, 21.966], [7.362, 0.098, 17.945], [3.94, 1.313, 19.658], [0.487, 4.159, 21.967], [8.34, 5.538, 16.766], [7.027, 0.8, 12.636], [7.25, 3.003, 18.067], [4.084, 10.002, 14.815], [9.15, 9.337, 16.349], [8.018, 0.444, 15.445], [4.446, 2.965, 12.843], [7.894, 5.548, 12.319], [4.13, 0.014, 18.095], [2.863, 6.922, 12.351], [10.083, 7.338, 14.306], [1.872, 10.17, 16.421], [3.653, 5.857, 11.218], [7.42, 5.965, 14.106], [4.195, 1.244, 13.122], [3.944, 2.726, 18.192], [5.439, 9.436, 13.219], [8.456, 7.366, 15.59], [1.606, 3.867, 13.942], [10.18, 0.692, 14.433], [3.639, 3.909, 14.068], [2.257, 5.502, 20.0], [9.421, 4.022, 17.603]]}, "structure_after_r2SCAN": {"cell_angstrom": [10.5, 10.5, 29.0], "elements": "O O O Si O Si O Si O O O Si Si O Si O Si O O Si O O O Si Si O O O Si Si O Si O Si O Si O Si O Si O O Si O Si O O O O Si O O O O O O O O O O Si O Si O Si O O O O O Si O O O O O Hf O Hf Hf Hf Hf O O O O Hf O O Hf O O Hf O O Hf O O Hf O O O Hf O O O O Hf O Hf Hf O O O Hf O Hf O Hf O Hf O O Hf O O O O O O O O O O Hf Hf O Hf O Hf O O Hf O O O O O O Ce Al Ce O Al O O O O O O Ce Ce Ce O O O Ce", "tags": "00010110010111000001011011011100011010101001101101001010110000110101000111112111221121212222221222112111212122122211121211122221211211212212211211111111111111111111111", "positions_angstrom": [[5.747, 2.725, 7.56], [1.735, 3.892, 5.591], [0.318, 4.396, 7.737], [6.154, 3.182, 9.069], [6.294, 5.914, 7.42], [3.628, 4.434, 10.493], [0.57, 2.047, 12.017], [0.259, 4.372, 6.11], [9.318, 0.576, 5.329], [9.396, 7.467, 11.844], [5.131, 6.697, 5.324], [9.613, 8.866, 11.026], [0.946, 4.824, 9.152], [9.804, 1.334, 9.896], [8.843, 1.992, 5.989], [10.344, 5.91, 5.707], [7.461, 5.685, 8.522], [9.013, 8.357, 5.969], [1.593, 8.544, 7.693], [6.86, 8.094, 10.463], [6.5, 4.325, 5.369], [5.566, 8.808, 9.773], [1.964, 10.523, 13.197], [5.953, 2.95, 5.97], [1.402, 8.017, 9.234], [6.659, 7.74, 12.011], [3.918, 0.04, 8.556], [0.021, 3.997, 10.234], [3.062, 0.57, 14.375], [4.173, 8.926, 8.92], [9.634, 3.344, 5.5], [9.035, 6.769, 6.171], [1.346, 0.962, 8.362], [10.02, 2.599, 10.886], [6.214, 3.394, 12.458], [6.416, 5.857, 5.79], [0.184, 8.894, 9.816], [2.049, 9.017, 6.211], [6.534, 2.048, 10.182], [10.226, 0.905, 8.392], [7.21, 6.558, 9.867], [4.352, 7.884, 7.662], [3.193, 3.701, 6.319], [0.972, 6.443, 9.254], [0.327, 6.868, 12.902], [0.735, 9.336, 5.353], [2.908, 8.376, 9.804], [5.023, 4.161, 9.671], [9.304, 1.963, 7.558], [7.1, 2.221, 11.738], [8.743, 6.346, 7.744], [9.842, 10.011, 7.666], [1.28, 7.65, 11.797], [4.4, 3.028, 5.406], [8.145, 9.084, 10.298], [3.531, 5.275, 6.8], [3.413, 3.287, 11.61], [2.447, 4.317, 9.383], [7.236, 1.981, 5.654], [2.794, 10.474, 6.318], [9.833, 9.723, 6.066], [7.792, 6.409, 5.216], [0.496, 0.58, 12.84], [8.582, 2.973, 11.594], [3.943, 6.858, 6.426], [10.023, 10.056, 12.055], [7.516, 4.09, 8.839], [9.22, 2.118, 16.32], [2.828, 7.73, 5.613], [3.059, 2.506, 7.441], [2.815, 0.906, 7.671], [7.058, 9.338, 14.752], [5.855, 8.519, 19.635], [0.849, 5.668, 17.553], [5.836, 3.294, 19.643], [7.626, 8.476, 17.674], [0.646, 6.109, 22.874], [1.055, 3.0, 17.605], [7.627, 1.942, 19.098], [0.606, 1.848, 19.242], [2.397, 8.773, 21.769], [7.644, 6.11, 22.874], [2.329, 2.101, 14.68], [4.091, 5.728, 17.616], [7.646, 7.362, 21.29], [2.428, 8.489, 19.567], [9.395, 8.773, 21.772], [0.559, 0.508, 17.672], [7.643, 4.638, 21.486], [5.892, 3.522, 21.776], [0.644, 9.888, 21.486], [9.393, 4.962, 23.301], [7.646, 0.857, 22.88], [7.643, 2.111, 21.298], [9.369, 8.492, 19.65], [0.645, 0.856, 22.88], [5.899, 10.21, 23.301], [2.395, 4.96, 23.303], [0.731, 1.748, 15.913], [1.885, 6.28, 13.572], [7.648, 9.89, 21.482], [4.152, 8.518, 17.634], [7.781, 7.078, 19.157], [6.05, 6.004, 19.198], [5.89, 2.154, 23.252], [0.429, 3.807, 15.284], [2.393, 7.402, 23.241], [0.679, 7.077, 19.145], [5.895, 7.405, 23.243], [4.144, 6.109, 22.872], [5.723, 4.442, 17.998], [4.141, 4.636, 21.483], [9.393, 10.208, 23.304], [9.396, 2.152, 23.252], [2.468, 4.551, 18.098], [9.417, 5.965, 19.249], [5.825, 9.798, 18.052], [2.392, 2.15, 23.254], [9.409, 9.75, 18.006], [5.892, 4.964, 23.298], [2.413, 9.838, 17.742], [5.925, 0.757, 19.482], [0.602, 8.492, 17.722], [2.393, 3.519, 21.778], [0.644, 7.361, 21.288], [4.145, 7.362, 21.288], [2.397, 10.207, 23.299], [9.274, 0.731, 19.393], [9.397, 7.403, 23.246], [4.022, 8.299, 12.611], [2.371, 0.707, 19.325], [0.644, 2.109, 21.296], [2.399, 3.248, 19.692], [10.162, 5.329, 12.716], [9.393, 3.521, 21.777], [4.125, 7.185, 19.131], [4.142, 2.11, 21.296], [5.898, 8.773, 21.769], [9.426, 3.222, 19.451], [4.147, 0.857, 22.879], [4.149, 9.889, 21.485], [7.443, 0.522, 17.468], [4.11, 1.815, 19.196], [0.645, 4.636, 21.486], [8.059, 6.0, 17.006], [7.159, 0.924, 12.679], [7.366, 3.374, 17.601], [4.21, 9.932, 14.8], [9.3, 9.696, 15.954], [8.101, 0.744, 15.144], [4.536, 3.003, 12.956], [7.987, 5.649, 12.298], [4.215, 0.484, 17.651], [2.883, 7.071, 12.224], [10.145, 7.494, 14.28], [2.106, 10.59, 15.836], [3.612, 5.868, 11.192], [7.552, 6.008, 14.127], [4.294, 1.302, 13.358], [4.119, 3.218, 17.708], [5.436, 9.596, 13.14], [8.414, 7.658, 15.462], [1.799, 4.106, 13.689], [10.206, 1.032, 14.194], [3.841, 4.159, 14.066], [2.426, 5.967, 19.526], [9.514, 4.397, 17.317]]}, "run_times": ["melt and quench of 2 cells with the learned potential PET-MAD, 64 runs (167 atoms): 2,063 to 5,557 s each on 4 vCPUs (AMD EPYC, Intel Xeon).", "r²SCAN relaxation, 128 runs (167 atoms): 404 to 10,695 s each on 16 vCPUs (AMD EPYC, Intel Xeon).", "HSE06 single point, 3 runs (167 atoms): 471 to 1,102 s each on 16 vCPUs (AMD EPYC, Intel Xeon)."]}